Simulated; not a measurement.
{"formula": "BaPt4As6", "space_group": "C2/c", "property": "electric field gradients and quadrupole couplings", "method": {"name": "r²SCAN", "program": "dft", "known_error": "In our tests on 74 crystals, 83 quadrupole couplings of various elements lay typically 10% from the measured ones, and within 25% four times in five, though small ones can be far off."}, "notes": ["The gradients are for atoms at rest. Vzz is the tensor's principal value of largest size. A coupling is the size of eQVzz/h, for the isotope's tabulated quadrupole moment Q (Stone, IAEA, INDC(NDS)-0833, 2021). A site's number counts its element's sites in the structure's order.", "Spin–orbit coupling is left out, which can move the gradients at and beside Pt. In our tests it moved some heavy elements' by next to nothing, and Bi's in Bi₂Se₃ by over half."], "caution": "Some of these results are doubtful; see the notes after them.", "structure": {"cell": {"a": 8.756, "b": 8.383, "c": 12.067, "beta": 90.7}, "sites": [["Ba", "4e", 0, 0.1029, 0.25], ["Pt", "4a", 0, 0, 0], ["Pt", "4b", 0, 0.5, 0], ["Pt", "8f", 0.2144, 0.2071, 0.7503], ["As", "8f", 0.1143, 0.4787, 0.6916], ["As", "8f", 0.1319, 0.2461, 0.9458], ["As", "8f", 0.2496, 0.3722, 0.4447]], "relaxed_in": "r²SCAN", "starting_structure": "a calculated one from the Materials Project"}, "values": {"sites": {"Ba": {"Vzz_1e21_V_per_m2": -4.82, "asymmetry": 0.39, "isotope": "137Ba", "quadrupole_coupling_size_MHz": 27.5, "highest_NQR_line_MHz": 14.1}, "Pt1": {"Vzz_1e21_V_per_m2": null}, "Pt2": {"Vzz_1e21_V_per_m2": null}, "Pt3": {"Vzz_1e21_V_per_m2": null}, "As1": {"Vzz_1e21_V_per_m2": 9.61, "asymmetry": 0.32, "Vzz_axis": "towards a neighbouring As", "isotope": "75As", "quadrupole_coupling_size_MHz": 72.3, "highest_NQR_line_MHz": 36.8}, "As2": {"Vzz_1e21_V_per_m2": 10.0, "asymmetry": 0.41, "Vzz_axis": "towards a neighbouring As", "isotope": "75As", "quadrupole_coupling_size_MHz": 75.2, "highest_NQR_line_MHz": 38.7}, "As3": {"Vzz_1e21_V_per_m2": 9.1, "asymmetry": 0.27, "Vzz_axis": "towards a neighbouring As", "isotope": "75As", "quadrupole_coupling_size_MHz": 68.5, "highest_NQR_line_MHz": 34.6}}}, "ground_state": {"method": "r²SCAN", "program": "dft", "energy_above_hull_meV_per_atom": 0, "magnetic_order": "none"}, "notes_on_the_results": {"notes": ["In 10²¹ V/m², Vzz comes out as +43.8 (asymmetry 0.39) at Pt1, −8.51 (asymmetry 0.58) at Pt2 and +39.7 (asymmetry 0.24) at Pt3. That isn't given as a value, since it's what is left of large parts that cancel, on which our codes have disagreed.", "By Löwdin's projections, As1's p orbital along the axis of Vzz holds 1.01 electrons, and the two across it 1.23 each on average; As2's p orbital along the axis of Vzz holds 1.02 electrons, and the two across it 1.24 each on average; As3's p orbital along the axis of Vzz holds 1.01 electrons, and the two across it 1.22 each on average. These counts move charge from anions to cations, so they compare only between sites with like neighbours, and to about 0.03 electron. In our tests such counts followed large changes of a gradient, but not always those of about 10%.", "The remaining notes are on the crystal's structure and ground state.", "In r²SCAN, a gap as narrow as this crystal's is often half the real one, or less."]}, "run_times": {"this_property": ["r²SCAN single point with electric field gradients (22 atoms, 96 k-points): 17 s on 16 vCPUs (AMD EPYC).", "r²SCAN single point (22 atoms, 96 k-points): 22 s on 16 vCPUs (AMD EPYC).", "Together these used 10 vCPU-minutes."]}}